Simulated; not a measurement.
{"formula": "BiIn2TaO8", "space_group": "Cmmm", "property": "orbital make-up of the electronic states", "method": {"name": "r²SCAN, with Löwdin's projections of the states", "program": "our DFT code", "known_error": "In our tests on 61 crystals, our DFT code and VASP agreed within 0.05 eV on a centre and 1 point on a share nine times in ten, but another choice of orbitals often changes a share by 10 to 60% of itself, and typically moves a centre by 0.1 eV, or by 0.3 for an early metal's d and 0.7 for a metal's p."}, "notes": ["Our DFT code projects the states on free atoms' orbitals, made orthogonal by Löwdin's method, and our own script averages over energy, so counts and shares are approximate.", "A shell's centre is the mean energy of the middle 80% of its filled states, over all its element's atoms, and its marks are the means around their 10% and 90% points. Its count includes its share of the bonds, so a formally empty shell has one too.", "What a shell has below the lowest energy that is counted, as in the 2s bands of N, O and F, is left out, so its count can be short.", "Energies are from the valence-band top, and states are counted down to −12 eV, or −17 for Bi 6s and In 5s. A shell may have gaps between its marks, so its centre is a mean and needn't be a level. Weight in a distant band can pull a mark far out, and the centre too.", "The shares of the highest filled and the lowest empty state are means over any states that are degenerate with them. Those within 0.3 eV can differ, since a flatter band nearby can outweigh that state.", "The rest of the states lies in shells that aren't named, such as most elements' outer s, or in no orbital, as between the atoms. Most metals' empty p shells aren't projected on, so their neighbours' counts and shares take in part of that weight.", "These states are calculated without spin–orbit coupling, which would split Bi 6p, In 5p and Ta 5d.", "The remaining notes are on the crystal's structure and ground state.", "The gap of an oxide of Zn, Cd, In or tetravalent Sn in r²SCAN is often half the real one."], "values": {"filled_shells": {"Bi 6s": {"electrons_per_atom": 1.0, "centre_eV": -9.01, "lower_mark_eV": -10.1, "upper_mark_eV": -7.6}, "Bi 6p": {"electrons_per_atom": 1.1, "centre_eV": -4.29, "lower_mark_eV": -5.6, "upper_mark_eV": -2.6}, "In 5s": {"electrons_per_atom": 0.5, "centre_eV": -4.99, "lower_mark_eV": -6.1, "upper_mark_eV": -2.8}, "In 5p": {"electrons_per_atom": 0.7, "centre_eV": -3.29, "lower_mark_eV": -5.1, "upper_mark_eV": -1.5}, "Ta 5d": {"electrons_per_atom": 2.2, "centre_eV": -3.62, "lower_mark_eV": -5.3, "upper_mark_eV": -1.8}, "O 2p": {"electrons_per_atom": 4.9, "centre_eV": -2.26, "lower_mark_eV": -4.9, "upper_mark_eV": -0.6}}, "shares_within_0.3_eV_of_the_valence_band_top_percent": {"O 2p": 98, "the rest": 1}, "shares_within_0.3_eV_of_the_conduction_band_bottom_percent": {"O 2p": 38, "Bi 6s": 27, "Ta 5d": 15, "In 5s": 4, "In 5p": 1, "the rest": 15}, "shares_of_the_highest_filled_state_percent": {"O 2p": 99}, "shares_of_the_lowest_empty_state_percent": {"O 2p": 33, "Bi 6s": 28, "Ta 5d": 14, "In 5s": 6, "In 5p": 1, "the rest": 18}}, "structure": {"cell": {"a": 6.755, "b": 6.977, "c": 6.535}, "sites": [["Bi", "2a", 0, 0, 0], ["In", "4l", 0, 0.5, 0.2572], ["Ta", "2d", 0, 0, 0.5], ["O", "4g", 0.3023, 0, 0], ["O", "4h", 0.2902, 0, 0.5], ["O", "8n", 0, 0.1867, 0.2633]], "relaxed_in": "r²SCAN", "starting_structure": "a calculated one from the Alexandria database"}, "ground_state": {"method": "r²SCAN", "program": "our DFT code", "energy_above_hull_meV_per_atom": 69, "magnetic_order": "none"}, "run_times": {"this_property": ["Our DFT code, r²SCAN single point with density of states (12 atoms, 180 k-points, 1,296-point k-mesh for the density of states): 14 s on 16 vCPUs (AMD EPYC)."]}}